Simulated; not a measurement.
{"material": "amorphous Hf₀.₅Si₀.₅O₁.₄₅N₀.₃₆ on Si", "family": "amorphous insulators on silicon, germanium and other cubic channels", "design": {"channel": "Si", "host": "Hf", "guest": "Si", "share": 0.5, "nitrogen": 0.2}, "what": "one periodic stack of amorphous Hf₀.₅Si₀.₅O₁.₄₅N₀.₃₆ and Si(001), with two interfaces", "formula": "Hf21N18O73Si109", "method": "A stack is periodic, with two abrupt interfaces on Si(001), and has no native oxide, interlayer, hydrogen or fixed charge. The insulator has just enough extra anions to take the electrons of the faces' cut bonds. The insulator was melted and quenched between the faces by the learned potential PET-MAD, with every mass set to 25 u, under restraints that keep the channel whole, its back bonds free of anions, the anions apart and the film unpolarised. Then r²SCAN relaxed it for up to about eight steps at one k-point, with the channel's inner planes held, and lined up the two sides by the potentials at their atoms. The insulator's edges are medians over 6 cells of the glass alone, which PET-MAD quenched and r²SCAN relaxed. They are from PBE0 with 1/ε∞ of exact exchange, in one snapshot of PET-MAD's zero-point and 300 K vibrations. The channel's edges are HSE06's at r²SCAN's lattice, with the valence edge raised as spin–orbit coupling raises r²SCAN's. The code is our DFT code, but for the channel's lattice and spin–orbit shift and the glass's ε∞, which are VASP's.", "check_against_measurements": {"summary": "This method failed its check, against internal photoemission from one group on 12 channels and photoemission from seven groups on silicon. Between channels, a change in the insulator's conduction edge over the channel's valence edge was 0.68 eV off (root mean square), where 0.5 was allowed and predicting no change gives 0.70. A change of insulator was 0.69 eV off for electrons, against 0.64, and 0.87 for holes, against 0.92. Without silica, both were about twice as far off as predicting no change. Against internal photoemission, the conduction edges of insulators other than silica lay 0.5 eV too low on silicon, on average, and 0.5 eV too high on germanium. Barriers for holes were 0.7 eV too high on average, and Al₂O₃'s and HfO₂'s on silicon 0.9 to 2.3 eV too high. Nine of the alloy channels weren't compared, SiGe among them. The channel's gap, which the barrier for electrons subtracts, is unchecked, as are the density, the permittivity and the bonds.", "properties": {}}, "caveats": ["The potential feels no long-range field, and it sets where the ions near the interface end up, and so the interface's dipole. Melting eight pairs again in r²SCAN moved their mean barriers by up to 0.7 eV, and the standard errors leave that out.", "A stack has a gap if r²SCAN gives it over 0.3 eV at its one k-point. The others are averaged in, and the mean is unsound if they are the majority.", "By our own rule, a cell is partly crystallised if its cations' strongest Bragg peak is over half a perfect crystal's. Glassy ones have 0.15 to 0.4 of it, and some lie between.", "The hybrid's gaps of these glasses can miss those of real films by about 2 eV either way. Silica's is 9.9 eV against a measured 8.9 (Afanas'ev and Stesmans, 2000)."], "against_photoemission": "This very pair wasn't compared. In the check's Si₀.₅₇Hf₀.₄₃O₁.₂₆N₀.₄₉ on Si, the insulator's conduction edge over the channel's valence edge is 0.38 eV above one group's measured value, and the barrier for holes is 0.60 eV above one group's measured value. Nitrogen moves the valence edge, and this design may miss by another amount.", "this_stack": {"electron_barrier_ev": 1.729, "hole_barrier_ev": 2.96, "r2scan_gap_at_one_k_point_ev": 1.206}, "mean_of_all_stacks": {"electron_barrier_ev": 1.778, "hole_barrier_ev": 2.904, "percent_with_a_gap": 80.0}, "partly_crystallised": false, "strongest_bragg_peak_of_the_cations": 0.321, "mean_atom_of_the_channel_faces": {"bonds_to_insulator_anions": 2.0, "bonds_to_insulator_cations": 0.0, "bonds_along_the_face": 0.0, "share_with_under_four_bonds": 0.0}, "largest_force_left_ev_angstrom": 0.054, "quench_ps": 13.8, "structure_from_learned_potential": {"lattice_angstrom": [[10.88, 0.0, 0.0], [0.0, 10.88, 0.0], [0.0, 0.0, 31.086]], "sites_fractional": [["Si", 0.0171, 0.0368, 0.4308], ["Si", 0.2372, 0.2202, 0.4323], ["Si", 0.0181, 0.4601, 0.4384], ["Si", 0.2589, 0.7783, 0.4416], ["Si", 0.4711, 0.9781, 0.4377], ["Si", 0.7797, 0.2865, 0.4512], ["Si", 0.5057, 0.5415, 0.4348], ["Si", 0.7349, 0.7182, 0.4391], ["Si", 0.1333, 0.3608, 0.3875], ["Si", 0.3753, 0.113, 0.3897], ["Si", 0.1211, 0.8794, 0.3943], ["Si", 0.3691, 0.645, 0.3914], ["Si", 0.6258, 0.3801, 0.4019], ["Si", 0.8657, 0.145, 0.3955], ["Si", 0.6283, 0.8725, 0.3981], ["Si", 0.8872, 0.6124, 0.3987], ["Si", 0.9952, 0.2488, 0.3475], ["Si", 0.2461, 0.9951, 0.3479], ["Si", 0.998, 0.7471, 0.3521], ["Si", 0.2533, 0.5038, 0.3497], ["Si", 0.5047, 0.2524, 0.3529], ["Si", 0.7491, 0.0033, 0.353], ["Si", 0.5043, 0.7585, 0.3492], ["Si", 0.7519, 0.4969, 0.353], ["Si", 0.125, 0.125, 0.3062], ["Si", 0.375, 0.375, 0.3062], ["Si", 0.125, 0.625, 0.3062], ["Si", 0.375, 0.875, 0.3062], ["Si", 0.625, 0.125, 0.3062], ["Si", 0.875, 0.375, 0.3062], ["Si", 0.625, 0.625, 0.3062], ["Si", 0.875, 0.875, 0.3062], ["Si", 0.0, 0.0, 0.2625], ["Si", 0.25, 0.25, 0.2625], ["Si", 0.0, 0.5, 0.2625], ["Si", 0.25, 0.75, 0.2625], ["Si", 0.5, 0.0, 0.2625], ["Si", 0.75, 0.25, 0.2625], ["Si", 0.5, 0.5, 0.2625], ["Si", 0.75, 0.75, 0.2625], ["Si", 0.125, 0.375, 0.2187], ["Si", 0.375, 0.125, 0.2187], ["Si", 0.125, 0.875, 0.2187], ["Si", 0.375, 0.625, 0.2187], ["Si", 0.625, 0.375, 0.2187], ["Si", 0.875, 0.125, 0.2187], ["Si", 0.625, 0.875, 0.2187], ["Si", 0.875, 0.625, 0.2187], ["Si", 0.0, 0.25, 0.175], ["Si", 0.25, 0.0, 0.175], ["Si", 0.0, 0.75, 0.175], ["Si", 0.25, 0.5, 0.175], ["Si", 0.5, 0.25, 0.175], ["Si", 0.75, 0.0, 0.175], ["Si", 0.5, 0.75, 0.175], ["Si", 0.75, 0.5, 0.175], ["Si", 0.125, 0.125, 0.1312], ["Si", 0.375, 0.375, 0.1312], ["Si", 0.125, 0.625, 0.1312], ["Si", 0.375, 0.875, 0.1312], ["Si", 0.625, 0.125, 0.1312], ["Si", 0.875, 0.375, 0.1312], ["Si", 0.625, 0.625, 0.1312], ["Si", 0.875, 0.875, 0.1312], ["Si", 0.0007, 0.9985, 0.0892], ["Si", 0.2432, 0.2545, 0.0883], ["Si", 0.9995, 0.4989, 0.0869], ["Si", 0.2529, 0.7485, 0.0855], ["Si", 0.4994, 0.9985, 0.0847], ["Si", 0.7475, 0.2492, 0.0865], ["Si", 0.4981, 0.5021, 0.0873], ["Si", 0.7462, 0.7523, 0.0874], ["Si", 0.1174, 0.3722, 0.0409], ["Si", 0.3653, 0.1303, 0.0455], ["Si", 0.1247, 0.8772, 0.0445], ["Si", 0.3759, 0.6212, 0.0396], ["Si", 0.6193, 0.3755, 0.0435], ["Si", 0.8665, 0.1093, 0.0456], ["Si", 0.6266, 0.8713, 0.0391], ["Si", 0.8708, 0.6231, 0.0456], ["Si", 0.0062, 0.2135, 0.0036], ["Si", 0.2233, 0.0267, 0.0015], ["Si", 0.9821, 0.7635, 0.0045], ["Si", 0.2682, 0.4714, 0.9979], ["Si", 0.4689, 0.2713, 0.0025], ["Si", 0.7772, 0.9679, 0.9938], ["Si", 0.5315, 0.7162, 0.996], ["Si", 0.7366, 0.5112, 0.0007], ["O", 0.1876, 0.3212, 0.6845], ["Si", 0.1099, 0.7319, 0.5301], ["O", 0.334, 0.1466, 0.5516], ["O", 0.2083, 0.5188, 0.9483], ["O", 0.3932, 0.5206, 0.4695], ["O", 0.9333, 0.2373, 0.9562], ["O", 0.2728, 0.482, 0.8597], ["O", 0.9893, 0.7787, 0.7169], ["O", 0.577, 0.0759, 0.5739], ["O", 0.7603, 0.6813, 0.6152], ["O", 0.0713, 0.4848, 0.7946], ["N", 0.7258, 0.2527, 0.5033], ["Si", 0.1362, 0.644, 0.9269], ["N", 0.5273, 0.3781, 0.5367], ["Si", 0.6847, 0.3706, 0.5408], ["O", 0.1136, 0.1215, 0.9822], ["O", 0.6905, 0.0986, 0.8321], ["Si", 0.738, 0.4695, 0.7968], ["O", 0.4671, 0.6511, 0.8722], ["Si", 0.8624, 0.8562, 0.7138], ["Hf", 0.7436, 0.1114, 0.5543], ["O", 0.3689, 0.1438, 0.6379], ["O", 0.8844, 0.9659, 0.6799], ["Si", 0.0606, 0.9558, 0.8444], ["N", 0.8605, 0.3773, 0.7979], ["O", 0.9859, 0.2423, 0.6587], ["N", 0.3153, 0.2902, 0.4738], ["Hf", 0.444, 0.5, 0.8368], ["Si", 0.6428, 0.1345, 0.9354], ["Si", 0.2475, 0.9083, 0.9132], ["O", 0.89, 0.4304, 0.6255], ["Si", 0.886, 0.8833, 0.503], ["Si", 0.2774, 0.4389, 0.4876], ["O", 0.1557, 0.5582, 0.7116], ["O", 0.2449, 0.7277, 0.8166], ["Hf", 0.5245, 0.9801, 0.8472], ["O", 0.793, 0.9483, 0.5353], ["O", 0.3789, 0.3593, 0.6067], ["O", 0.5344, 0.7353, 0.7519], ["O", 0.3683, 0.8771, 0.4554], ["O", 0.4644, 0.1407, 0.818], ["Si", 0.4206, 0.6164, 0.6403], ["O", 0.4476, 0.5791, 0.5907], ["N", 0.8061, 0.8827, 0.7636], ["O", 0.903, 0.3767, 0.4576], ["O", 0.5427, 0.0946, 0.8973], ["N", 0.3888, 0.5188, 0.7726], ["Hf", 0.6959, 0.7391, 0.7826], ["O", 0.0231, 0.6196, 0.5457], ["N", 0.3668, 0.3654, 0.9751], ["Hf", 0.1279, 0.7233, 0.6837], ["N", 0.132, 0.984, 0.8914], ["O", 0.0668, 0.2662, 0.7564], ["Si", 0.2569, 0.8494, 0.7871], ["Hf", 0.8852, 0.5771, 0.5866], ["O", 0.2894, 0.4619, 0.5392], ["O", 0.4487, 0.9795, 0.6992], ["Si", 0.6328, 0.2291, 0.7065], ["O", 0.4836, 0.7584, 0.9486], ["O", 0.3727, 0.5077, 0.6731], ["O", 0.6064, 0.1309, 0.7438], ["Si", 0.1589, 0.2087, 0.7209], ["O", 0.1883, 0.7244, 0.4848], ["Hf", 0.0311, 0.1708, 0.8986], ["O", 0.8126, 0.7701, 0.4807], ["Hf", 0.5256, 0.0244, 0.6333], ["N", 0.6123, 0.4125, 0.8201], ["O", 0.9443, 0.4494, 0.7201], ["O", 0.633, 0.1539, 0.6589], ["O", 0.8107, 0.4507, 0.9595], ["O", 0.0393, 0.6073, 0.6392], ["O", 0.3886, 0.8904, 0.8857], ["Hf", 0.8118, 0.2635, 0.6404], ["O", 0.6195, 0.6278, 0.4543], ["O", 0.7143, 0.2905, 0.5849], ["O", 0.1431, 0.1011, 0.6019], ["Hf", 0.9534, 0.5, 0.8479], ["Si", 0.8378, 0.3351, 0.9273], ["Hf", 0.0409, 0.4407, 0.6692], ["Si", 0.4042, 0.7435, 0.9052], ["O", 0.1915, 0.2373, 0.8958], ["N", 0.2556, 0.779, 0.7368], ["O", 0.1271, 0.1262, 0.45], ["O", 0.0521, 0.6058, 0.8869], ["O", 0.3897, 0.9287, 0.7897], ["N", 0.6543, 0.8515, 0.8327], ["Si", 0.9797, 0.3864, 0.7654], ["Si", 0.2863, 0.0949, 0.5963], ["O", 0.137, 0.477, 0.4726], ["O", 0.514, 0.0687, 0.4768], ["O", 0.2124, 0.7675, 0.5664], ["N", 0.321, 0.738, 0.6474], ["O", 0.6081, 0.8654, 0.6386], ["O", 0.9512, 0.8569, 0.8431], ["Hf", 0.2986, 0.3717, 0.9092], ["O", 0.3022, 0.1978, 0.7364], ["O", 0.0127, 0.8448, 0.5262], ["O", 0.0492, 0.6929, 0.965], ["O", 0.9277, 0.9869, 0.469], ["Hf", 0.6057, 0.2521, 0.8542], ["N", 0.7423, 0.0265, 0.9469], ["Si", 0.2485, 0.832, 0.611], ["O", 0.6901, 0.5449, 0.7532], ["Hf", 0.4535, 0.2094, 0.5116], ["O", 0.9734, 0.0859, 0.843], ["O", 0.7958, 0.596, 0.8227], ["O", 0.4556, 0.3455, 0.8795], ["Hf", 0.8085, 0.9622, 0.8224], ["O", 0.8837, 0.8623, 0.9858], ["O", 0.86, 0.1078, 0.6057], ["Hf", 0.0176, 0.0564, 0.6477], ["Si", 0.674, 0.7364, 0.653], ["O", 0.549, 0.179, 0.9731], ["O", 0.1263, 0.8754, 0.6386], ["O", 0.7568, 0.7586, 0.6957], ["Hf", 0.4349, 0.0908, 0.7573], ["O", 0.2881, 0.9712, 0.9584], ["N", 0.9416, 0.352, 0.8871], ["O", 0.1509, 0.9469, 0.8019], ["O", 0.341, 0.9498, 0.6011], ["Hf", 0.2216, 0.5925, 0.7726], ["Si", 0.4161, 0.4474, 0.5672], ["Hf", 0.5209, 0.5186, 0.7255], ["O", 0.6359, 0.6124, 0.9836], ["N", 0.7087, 0.2627, 0.9115], ["Hf", 0.3689, 0.3186, 0.6673], ["O", 0.7697, 0.4925, 0.5454], ["N", 0.5469, 0.6534, 0.6709], ["Hf", 0.4248, 0.8023, 0.7068], ["N", 0.5213, 0.3368, 0.7058], ["O", 0.7666, 0.2876, 0.7024], ["O", 0.1202, 0.0803, 0.7007], ["N", 0.2495, 0.7481, 0.9175]]}, "structure_after_r2scan": {"lattice_angstrom": [[10.88, 0.0, 0.0], [0.0, 10.88, 0.0], [0.0, 0.0, 31.086]], "sites_fractional": [["Si", 0.0227, 0.036, 0.4299], ["Si", 0.2388, 0.2209, 0.4321], ["Si", 0.0196, 0.4623, 0.4376], ["Si", 0.2603, 0.7829, 0.4407], ["Si", 0.473, 0.9793, 0.4374], ["Si", 0.7829, 0.2898, 0.4497], ["Si", 0.5063, 0.5434, 0.4347], ["Si", 0.7349, 0.7185, 0.4394], ["Si", 0.1348, 0.3618, 0.3874], ["Si", 0.3774, 0.1142, 0.3898], ["Si", 0.1245, 0.8812, 0.3928], ["Si", 0.3693, 0.6458, 0.3914], ["Si", 0.6259, 0.3816, 0.4022], ["Si", 0.868, 0.1436, 0.3961], ["Si", 0.6296, 0.873, 0.3985], ["Si", 0.8887, 0.6148, 0.3992], ["Si", 0.9959, 0.2489, 0.3475], ["Si", 0.249, 0.9974, 0.3472], ["Si", 0.9989, 0.748, 0.3518], ["Si", 0.2541, 0.5046, 0.3494], ["Si", 0.5057, 0.2532, 0.3526], ["Si", 0.7502, 0.0034, 0.3529], ["Si", 0.5044, 0.7592, 0.3492], ["Si", 0.7532, 0.4985, 0.3531], ["Si", 0.125, 0.125, 0.3062], ["Si", 0.375, 0.375, 0.3062], ["Si", 0.125, 0.625, 0.3062], ["Si", 0.375, 0.875, 0.3062], ["Si", 0.625, 0.125, 0.3062], ["Si", 0.875, 0.375, 0.3062], ["Si", 0.625, 0.625, 0.3062], ["Si", 0.875, 0.875, 0.3062], ["Si", 0.0, 0.0, 0.2625], ["Si", 0.25, 0.25, 0.2625], ["Si", 0.0, 0.5, 0.2625], ["Si", 0.25, 0.75, 0.2625], ["Si", 0.5, 0.0, 0.2625], ["Si", 0.75, 0.25, 0.2625], ["Si", 0.5, 0.5, 0.2625], ["Si", 0.75, 0.75, 0.2625], ["Si", 0.125, 0.375, 0.2187], ["Si", 0.375, 0.125, 0.2187], ["Si", 0.125, 0.875, 0.2187], ["Si", 0.375, 0.625, 0.2187], ["Si", 0.625, 0.375, 0.2187], ["Si", 0.875, 0.125, 0.2187], ["Si", 0.625, 0.875, 0.2187], ["Si", 0.875, 0.625, 0.2187], ["Si", 0.0, 0.25, 0.175], ["Si", 0.25, 0.0, 0.175], ["Si", 0.0, 0.75, 0.175], ["Si", 0.25, 0.5, 0.175], ["Si", 0.5, 0.25, 0.175], ["Si", 0.75, 0.0, 0.175], ["Si", 0.5, 0.75, 0.175], ["Si", 0.75, 0.5, 0.175], ["Si", 0.125, 0.125, 0.1312], ["Si", 0.375, 0.375, 0.1312], ["Si", 0.125, 0.625, 0.1312], ["Si", 0.375, 0.875, 0.1312], ["Si", 0.625, 0.125, 0.1312], ["Si", 0.875, 0.375, 0.1312], ["Si", 0.625, 0.625, 0.1312], ["Si", 0.875, 0.875, 0.1312], ["Si", 0.0021, 0.998, 0.0894], ["Si", 0.2449, 0.2528, 0.0881], ["Si", 0.0014, 0.4973, 0.087], ["Si", 0.2544, 0.7479, 0.0858], ["Si", 0.5005, 0.9976, 0.0849], ["Si", 0.7493, 0.2481, 0.0867], ["Si", 0.5, 0.5007, 0.0873], ["Si", 0.7478, 0.7508, 0.0874], ["Si", 0.1205, 0.3722, 0.0403], ["Si", 0.3683, 0.1297, 0.045], ["Si", 0.1271, 0.877, 0.0447], ["Si", 0.378, 0.6218, 0.0396], ["Si", 0.6229, 0.3745, 0.0435], ["Si", 0.8688, 0.1093, 0.0456], ["Si", 0.6284, 0.8712, 0.0391], ["Si", 0.8745, 0.6222, 0.0456], ["Si", 0.0095, 0.2132, 0.0039], ["Si", 0.2252, 0.0261, 0.0015], ["Si", 0.9852, 0.7637, 0.005], ["Si", 0.2731, 0.4713, 0.998], ["Si", 0.4732, 0.2713, 0.0022], ["Si", 0.7807, 0.9675, 0.9948], ["Si", 0.5351, 0.715, 0.9968], ["Si", 0.7401, 0.5112, 0.0012], ["O", 0.1976, 0.3336, 0.6823], ["Si", 0.1124, 0.7357, 0.5305], ["O", 0.3431, 0.1606, 0.5509], ["O", 0.2142, 0.5201, 0.9483], ["O", 0.3938, 0.5257, 0.4699], ["O", 0.9387, 0.24, 0.9564], ["O", 0.2806, 0.4851, 0.8589], ["O", 0.9978, 0.7883, 0.7161], ["O", 0.583, 0.0872, 0.5731], ["O", 0.7685, 0.6948, 0.6118], ["O", 0.0803, 0.4902, 0.7942], ["N", 0.7295, 0.259, 0.5023], ["Si", 0.1425, 0.6456, 0.9276], ["N", 0.5351, 0.3897, 0.5341], ["Si", 0.6916, 0.3792, 0.539], ["O", 0.1146, 0.1196, 0.981], ["O", 0.6978, 0.1007, 0.8312], ["Si", 0.7469, 0.4731, 0.7966], ["O", 0.4746, 0.6537, 0.8718], ["Si", 0.8702, 0.865, 0.7123], ["Hf", 0.7501, 0.1213, 0.5534], ["O", 0.3729, 0.1564, 0.6371], ["O", 0.8948, 0.9783, 0.6801], ["Si", 0.0708, 0.9618, 0.843], ["N", 0.8698, 0.3809, 0.7969], ["O", 0.994, 0.2542, 0.6572], ["N", 0.318, 0.2937, 0.473], ["Hf", 0.4514, 0.503, 0.8362], ["Si", 0.6488, 0.1356, 0.9354], ["Si", 0.255, 0.9087, 0.9131], ["O", 0.8961, 0.4426, 0.625], ["Si", 0.886, 0.8821, 0.5031], ["Si", 0.2786, 0.4416, 0.4871], ["O", 0.1628, 0.568, 0.7112], ["O", 0.2519, 0.735, 0.8151], ["Hf", 0.5328, 0.9838, 0.8464], ["O", 0.7945, 0.9611, 0.532], ["O", 0.3977, 0.3701, 0.6058], ["O", 0.5454, 0.7409, 0.7489], ["O", 0.3697, 0.8795, 0.4559], ["O", 0.4725, 0.1446, 0.8174], ["Si", 0.4288, 0.6281, 0.6377], ["O", 0.451, 0.5909, 0.5879], ["N", 0.8102, 0.8875, 0.762], ["O", 0.9064, 0.3783, 0.4577], ["O", 0.5509, 0.0954, 0.8966], ["N", 0.3989, 0.5275, 0.7717], ["Hf", 0.7042, 0.7427, 0.7818], ["O", 0.0388, 0.6148, 0.5464], ["N", 0.3716, 0.3663, 0.975], ["Hf", 0.1354, 0.7328, 0.6826], ["N", 0.1406, 0.9854, 0.8906], ["O", 0.0777, 0.2756, 0.7541], ["Si", 0.2671, 0.8563, 0.7856], ["Hf", 0.8931, 0.5857, 0.585], ["O", 0.2932, 0.4622, 0.5389], ["O", 0.4557, 0.9898, 0.6985], ["Si", 0.6404, 0.2415, 0.7051], ["O", 0.4882, 0.7581, 0.9491], ["O", 0.3801, 0.5214, 0.6715], ["O", 0.6094, 0.1462, 0.7431], ["Si", 0.1706, 0.2212, 0.7183], ["O", 0.1838, 0.7349, 0.4839], ["Hf", 0.0404, 0.1701, 0.9006], ["O", 0.8086, 0.7695, 0.4822], ["Hf", 0.5304, 0.0367, 0.6317], ["N", 0.6216, 0.4176, 0.8209], ["O", 0.9528, 0.4597, 0.7194], ["O", 0.6362, 0.1652, 0.658], ["O", 0.8139, 0.4513, 0.9597], ["O", 0.0474, 0.618, 0.6386], ["O", 0.3969, 0.8918, 0.8858], ["Hf", 0.8195, 0.2747, 0.6389], ["O", 0.6196, 0.6287, 0.455], ["O", 0.7205, 0.3012, 0.5838], ["O", 0.1484, 0.1128, 0.5998], ["Hf", 0.9619, 0.5018, 0.8482], ["Si", 0.8437, 0.3368, 0.9272], ["Hf", 0.0484, 0.451, 0.6682], ["Si", 0.4108, 0.7446, 0.9053], ["O", 0.1983, 0.2405, 0.8967], ["N", 0.2665, 0.7874, 0.7352], ["O", 0.1291, 0.1275, 0.4504], ["O", 0.059, 0.607, 0.8873], ["O", 0.4011, 0.9328, 0.7885], ["N", 0.6649, 0.8554, 0.8315], ["Si", 0.9885, 0.394, 0.7642], ["Si", 0.2922, 0.1081, 0.595], ["O", 0.1377, 0.48, 0.4725], ["O", 0.5149, 0.0721, 0.4764], ["O", 0.2165, 0.7798, 0.5651], ["N", 0.3296, 0.7501, 0.6453], ["O", 0.6151, 0.8787, 0.637], ["O", 0.9633, 0.8613, 0.8393], ["Hf", 0.3068, 0.3747, 0.9088], ["O", 0.3138, 0.2113, 0.7347], ["O", 0.0018, 0.8371, 0.5316], ["O", 0.0548, 0.6954, 0.9653], ["O", 0.9431, 0.9727, 0.468], ["Hf", 0.6142, 0.2559, 0.8539], ["N", 0.7462, 0.0271, 0.948], ["Si", 0.2545, 0.8439, 0.6096], ["O", 0.6975, 0.5494, 0.7533], ["Hf", 0.461, 0.2181, 0.5092], ["O", 0.9828, 0.0907, 0.8435], ["O", 0.8049, 0.5982, 0.8231], ["O", 0.4629, 0.3472, 0.8786], ["Hf", 0.8174, 0.9664, 0.8209], ["O", 0.8865, 0.8615, 0.9861], ["O", 0.8667, 0.1181, 0.6049], ["Hf", 0.0251, 0.0677, 0.6462], ["Si", 0.6824, 0.7489, 0.6498], ["O", 0.5519, 0.1809, 0.9718], ["O", 0.1328, 0.8861, 0.6376], ["O", 0.7676, 0.7686, 0.6921], ["Hf", 0.441, 0.099, 0.7565], ["O", 0.2924, 0.9707, 0.9587], ["N", 0.9488, 0.3543, 0.8872], ["O", 0.1641, 0.9569, 0.8009], ["O", 0.346, 0.9625, 0.5998], ["Hf", 0.2301, 0.5984, 0.7716], ["Si", 0.424, 0.4569, 0.565], ["Hf", 0.5306, 0.5329, 0.7238], ["O", 0.6391, 0.6114, 0.9839], ["N", 0.7159, 0.2627, 0.911], ["Hf", 0.3806, 0.3325, 0.6658], ["O", 0.7793, 0.4995, 0.5441], ["N", 0.5569, 0.6637, 0.6674], ["Hf", 0.4344, 0.813, 0.7046], ["N", 0.5341, 0.3541, 0.7032], ["O", 0.7767, 0.2941, 0.7012], ["O", 0.133, 0.0925, 0.6979], ["N", 0.2558, 0.7488, 0.9169]]}, "definitions": "The barrier for holes is the channel's valence edge less the insulator's, and that for electrons is the insulator's conduction edge less the channel's. By our own rule, the glass's valence edge passes over one filled level for every 20 anions, which in oxides usually puts it 0.2 to 0.7 eV under the highest, and with nitrogen can put it further. Its conduction edge passes over up to as many empty levels that are spread over fewer than ten atoms.", "run_times": ["r²SCAN and HSE06 on the channel's crystal in our DFT code (8 atoms): 26 s on 16 vCPUs (Intel Xeon).", "melt, quench and vibrations of the glass with PET-MAD, 6 runs (107 atoms): 2,197 to 2,683 s each on 4 vCPUs (AMD EPYC).", "r²SCAN relaxation of the glass in our DFT code, 6 runs (107 atoms): 166 to 1,080 s each on 16 vCPUs (AMD EPYC, Intel Xeon).", "levels of the glass in our DFT code, once with HSE06 and twice with dielectric-dependent PBE0, 6 runs (107 atoms): 377 to 903 s each on 16 vCPUs (AMD EPYC, Intel Xeon).", "melt and quench of the insulator on the channel with PET-MAD, 10 runs (221 atoms): 871 to 4,599 s each on 16 vCPUs (AMD EPYC).", "r²SCAN relaxation of the stack in our DFT code, 10 runs (221 atoms): 162 to 414 s each on 16 vCPUs (AMD EPYC, Intel Xeon)."]}